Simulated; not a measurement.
{"formula": "Mg3Ag4In2Ga2", "space_group": "P-3m1", "property": "Bader charges", "method": {"name": "r²SCAN, with Bader's analysis of the density", "program": "our DFT code", "known_error": "In our tests on over 100 crystals, our DFT code's and VASP's mean charges of an element differed by 0.01 e in the median, and by about 0.3 e at most, in perchlorates, where our DFT code's match a calculation with all the electrons."}, "notes": ["Sites are numbered by element in the order of the structure's list, and are given only where an element's atoms differ by 0.05 e or more.", "A Bader charge is not an oxidation state: in a salt it's usually smaller, and in an alloy it also counts how the atoms share the space.", "Our own script averages the atoms' charges, and gives any maximum of the density on a bond between two like atoms of a non-metal or metalloid to those atoms.", "Electrons between the atoms, as in an electride, count as an atom's unless the density has a maximum there."], "structure": {"cell": {"a": 4.551, "c": 12.336}, "sites": [["Mg", "1a", 0, 0, 0], ["Mg", "2c", 0, 0, 0.2522], ["Ag", "2d", "1/3", "2/3", 0.1071], ["Ag", "2d", "1/3", "2/3", 0.655], ["In", "2d", "1/3", "2/3", 0.422], ["Ga", "2d", "1/3", "2/3", 0.8695]], "relaxed_in": "r²SCAN", "starting_structure": "a calculated one from the Alexandria database"}, "values": {"mean_charges_e": {"Mg": 1.56, "Ag": -1.0, "In": 0.17, "Ga": -0.52}, "charges_of_unlike_sites_e": {"Ag1": -0.94, "Ag2": -1.05}, "mean_basin_volumes_Å3": {"Mg": 6.9, "Ag": 26.4, "In": 25.7, "Ga": 21.7}}, "ground_state": {"method": "r²SCAN", "program": "our DFT code", "energy_above_hull_meV_per_atom": 62, "magnetic_order": "none"}, "run_times": {"this_property": ["Our DFT code, r²SCAN single point with Bader charges (11 atoms, 484 k-points): 27 s on 4 vCPUs (AMD EPYC)."]}}